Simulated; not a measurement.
{"material": "bilayer CoPtTe₄", "family": "van der Waals bilayers", "design": {"layer": "CoPtTe4"}, "joint": "bilayer CoPtTe₄", "method": "Two layers in vacuum, at 0 K, with their atoms and lattice relaxed in r²SCAN+rVV10 (PAW, 500 eV, and 700 eV for the lattice). They are also pressed up to 1.2 Å closer and relaxed again, and the lower minimum is kept. Stiffnesses are those between the layers' centres of mass, with each plane of atoms free to move as a whole, and that for shear is the mean of two directions. The parted layers keep the joint's lattice. Where a crystal has two unlike gaps that alternate, only one is calculated. Band gaps are found on a k-mesh, where any spin–orbit shift is r²SCAN's, and any shift to HSE06 is interpolated from a mesh that may be coarser. Energies and forces have no spin–orbit coupling or dipole correction. No other stacking, magnetic order or charge-density wave is sought.", "check_against_measurements": {"summary": "Against the shear modes of few-layer graphene, hBN and 18 stacks of chalcogenides, measured by Raman scattering or pump and probe, the mean shear stiffness was 38% off in a change between two of them, and it met the check's bar only without Bi₂Te₃ (Zhao et al., 2014), which had been set aside beforehand. It was too low in every case, and by 26 to 62% in the tellurides, among them MnBi₂Te₄ (Bartram et al., 2022), the only magnet or ternary, and one crystal's softer direction was threefold off (Froehlicher et al., 2017). Against breathing modes the normal stiffness was too low in 17 of 20 crystals, and most of its error is from Bi₂Te₃ and MnBi₂Te₄, whose measurements others contradict. The gap was 0.15 Å wider on average than 26 bulk crystals' (Crystallography Open Database), or 0.08 Å without the four whose outermost atoms are pnictogens. The work of separation missed its bar, and at 0.19 J/m² off in a change did no better than predicting none.", "properties": {"shear stiffness": {"bar": "met", "least_change_taken_as_resolved": "40%"}, "normal stiffness": {"bar": "missed, with an error in a change of 76% on all 20 crystals, against a bar of 28%, and 104% for predicting no change", "least_change_taken_as_resolved": "80%"}, "gap between the layers": {"bar": "missed, with an error in a change of 0.33 Å, against a bar of 0.15, and 0.64 for predicting no change", "least_change_taken_as_resolved": "0.35 Å"}}, "failed": {"work of separation": "an error in a change of 0.19 J/m², against a bar of 0.10 and 0.19 for predicting no change"}}, "start": "The layers began as they lie in a library's structure of the crystal, which a learned potential had relaxed. The library doesn't list that structure as measured. Their gap began at 2.91 Å. Once relaxed, they were pressed 0.9 Å closer and relaxed again, which led to the same energy, within 0.002 J/m².", "spins": "The spins began parallel. The cell's moment is 0.00 μB.", "k_mesh": [14, 8], "values": {"normal_stiffness_GPa_per_nm": 89.4, "breathing_mode_per_cm": 32.0, "breathing_mode_share_of_rigid_motion": 0.99, "shear_stiffness_GPa_per_nm": 26.4, "shear_modes_per_cm": [16.3, 18.3], "gap_between_outermost_nuclei_angstrom": 2.751, "nearest_atoms": "Te–Te", "nearest_distance_angstrom": 3.46, "work_of_separation_J_per_m2": 0.704, "rigid_pull_angstrom_and_J_per_m2": [[-0.3625, 0.0892], [-0.1825, 0.0188], [-0.0025, 0.0], [0.1775, 0.0132], [0.3575, 0.0472], [0.5375, 0.0945], [0.7175, 0.1493], [0.8975, 0.2069], [1.0775, 0.2642]], "one_layer_as_it_lies_in_the_joint": {"method": "r²SCAN+rVV10 without spin–orbit coupling", "band_gap_eV": 0}, "bilayer": {"method": "r²SCAN+rVV10 without spin–orbit coupling", "band_gap_eV": 0}}, "structure_before_relaxing": {"lattice_angstrom": [[3.9314, 0.0, 0.0], [0.0, 6.848, 0.0], [0.0, 0.0, 22.68]], "symbols": ["Co", "Te", "Te", "Te", "Te", "Pt", "Co", "Te", "Te", "Te", "Te", "Pt"], "positions_angstrom": [[0.0, 0.0, 8.53], [0.0, 4.686, 9.884], [1.966, 5.808, 7.217], [0.0, 2.162, 7.176], [1.966, 1.04, 9.843], [1.966, 3.424, 8.53], [0.0, 0.038, 14.15], [0.0, 4.724, 15.504], [1.966, 5.846, 12.837], [0.0, 2.199, 12.796], [1.966, 1.077, 15.463], [1.966, 3.462, 14.15]], "layer": [0, 0, 0, 0, 0, 0, 1, 1, 1, 1, 1, 1]}, "structure": {"lattice_angstrom": [[3.8423, 0.0, 0.0], [0.0, 6.72, 0.0], [0.0, 0.0, 22.68]], "symbols": ["Co", "Te", "Te", "Te", "Te", "Pt", "Co", "Te", "Te", "Te", "Te", "Pt"], "positions_angstrom": [[0.0, -0.016, 8.622], [0.0, 4.572, 9.966], [1.921, 5.673, 7.241], [0.0, 2.103, 7.201], [1.921, 1.017, 9.929], [1.921, 3.342, 8.605], [0.0, 0.053, 14.061], [0.0, 4.654, 15.482], [1.921, 5.74, 12.753], [0.0, 2.185, 12.717], [1.921, 1.084, 15.441], [1.921, 3.415, 14.078]], "layer": [0, 0, 0, 0, 0, 0, 1, 1, 1, 1, 1, 1]}, "run_times": ["r²SCAN+rVV10 relaxation of the lattice in the DFT code, 2 runs (12 atoms): 301 to 367 s each on 16 vCPUs (AMD EPYC).", "r²SCAN+rVV10 relaxation, 3 runs (6 to 12 atoms): 38 to 144 s each on 16 vCPUs (AMD EPYC).", "r²SCAN+rVV10 single points, 29 runs (12 atoms): 54 to 210 s each on 16 vCPUs (AMD EPYC, Intel Xeon).", "r²SCAN+rVV10 band edges, 2 runs (6 to 12 atoms): 86 to 88 s each on 16 vCPUs (AMD EPYC)."]}